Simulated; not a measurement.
{"material": "amorphous Ta₅₈Y₃₁Hf₁₁ oxide", "nominal_atomic_percent": {"Hf": 3.51, "O": 68.1, "Ta": 18.5, "Y": 9.89}, "how_its_cells_were_made": "The learned potential PET-MAD-S 1.6 cooled 6 melts of about 99 atoms (starting temperature 4000 to 4500 K) at 89 to 99 K/ps, with its pressure corrected to DFT's, to 45% of their starting temperature, and then to 300 K in a few ps. VASP, in r²SCAN+rVV10 without spin, then relaxed each glass's atoms and volume at 0 K. Springs kept the hot anions from pairing. So fast a quench leaves more disorder than a real glass has, and the composition may really crystallise or unmix.", "cell": "Number 6 of 6. One cell's values scatter about the glass's.", "atoms_in_the_cell": {"Hf": 4, "O": 68, "Ta": 18, "Y": 10}, "structure": {"method": "A learned potential's quench, last relaxed in r²SCAN+rVV10 by our DFT code.", "cubic_cell_side_angstrom": 10.924, "positions_angstrom": {"Hf": [[2.45, 3.93, 8.16], [9.01, 6.02, 10.62], [2.37, 9.86, 9.75], [4.08, 7.63, 2.0]], "O": [[5.92, 8.12, 0.69], [0.54, 1.23, 3.22], [0.22, 7.24, 7.88], [8.16, 8.67, 3.75], [6.28, 7.04, 2.94], [5.69, 4.51, 3.12], [2.83, 0.23, 3.71], [10.82, 9.62, 2.69], [9.21, 1.99, 6.47], [0.42, 3.17, 4.92], [2.32, 8.85, 2.32], [5.12, 10.81, 5.48], [6.48, 0.84, 7.59], [1.49, 6.42, 5.55], [2.35, 4.75, 10.04], [8.95, 1.92, 9.25], [4.71, 5.89, 0.89], [7.56, 6.18, 7.1], [4.52, 3.75, 7.81], [9.52, 10.64, 4.77], [0.21, 3.29, 0.36], [5.29, 5.93, 6.05], [0.61, 0.71, 6.03], [4.07, 0.17, 10.18], [6.65, 8.86, 6.26], [0.85, 0.44, 9.29], [8.74, 2.45, 3.99], [4.87, 0.72, 1.55], [3.51, 8.08, 6.06], [8.67, 10.32, 7.69], [9.39, 7.49, 5.83], [8.25, 5.18, 4.24], [4.87, 9.37, 2.83], [7.1, 10.05, 1.45], [6.25, 9.77, 9.43], [7.53, 3.77, 8.06], [0.5, 2.88, 8.11], [7.11, 2.95, 2.02], [1.92, 0.43, 0.8], [9.9, 4.77, 6.58], [2.73, 3.02, 1.46], [8.87, 7.57, 1.09], [3.65, 6.61, 3.64], [2.83, 2.29, 9.5], [3.15, 8.34, 8.58], [1.25, 9.63, 7.78], [2.34, 6.53, 1.01], [4.45, 2.06, 4.12], [2.58, 2.4, 6.74], [6.43, 3.37, 5.67], [6.79, 0.95, 10.79], [7.45, 5.12, 0.49], [3.76, 8.84, 0.12], [0.77, 8.85, 5.45], [2.75, 5.9, 7.63], [8.9, 7.4, 9.16], [3.32, 0.12, 7.66], [6.79, 0.62, 3.55], [9.61, 4.96, 9.0], [1.17, 4.63, 2.79], [10.79, 5.82, 0.52], [5.07, 3.16, 0.11], [3.2, 4.24, 5.13], [9.07, 10.47, 10.22], [10.54, 7.18, 3.41], [5.57, 5.94, 9.04], [9.2, 1.04, 1.62], [0.82, 8.9, 10.53]], "Ta": [[7.22, 3.67, 4.03], [1.6, 0.95, 7.55], [3.44, 6.02, 5.36], [7.39, 8.22, 2.03], [10.3, 1.61, 4.74], [3.66, 1.9, 0.19], [1.39, 4.6, 0.89], [9.41, 6.38, 7.51], [5.44, 10.0, 0.22], [1.56, 10.57, 2.48], [9.44, 3.2, 7.87], [5.87, 4.49, 1.23], [7.42, 1.09, 1.72], [7.7, 0.31, 9.06], [1.8, 7.93, 6.93], [4.83, 0.22, 3.63], [10.16, 8.77, 4.42], [6.07, 4.91, 7.62]], "Y": [[10.23, 9.24, 8.89], [7.08, 7.12, 5.11], [3.61, 6.56, 9.88], [2.32, 2.81, 3.74], [7.53, 10.77, 5.79], [0.52, 7.72, 1.47], [10.73, 5.29, 4.51], [4.89, 9.42, 7.32], [10.51, 1.32, 10.83], [4.74, 1.99, 6.41]]}}, "density": {"method": "The volume that VASP's r²SCAN+rVV10 gave after the learned potential's quench.", "known_error": "It was 4% from the measured density (root mean square) in 45 oxide glasses and dense films.", "g_per_cm3": 7.58}, "thermal_conductivity": {"method": "Calculated by the harmonic theory of Allen and Feldman, in r²SCAN+rVV10 without spin, by our plane-wave PAW DFT code. That relaxed the cell's atoms again at its volume, to 0.003 eV/Å, and found its force constants by perturbation theory, at 500 eV and Γ. They were interpolated to 4×4×4 wavevectors, with the long-ranged forces of the Born charges. A mode's diffusivity sums its couplings to the others by the heat flux, and we gave that sum's delta function a Gaussian's standard deviation of 1.1 meV, which is four spacings of the lower half of the modes. The modes have Bose–Einstein statistics, and the structure is frozen at every temperature. Anharmonicity, the long free paths of sound waves, any electrons' heat and a film's interfaces are left out.", "known_error": "It usually reads low, and it failed its check on films. For about 55 bulk oxide glasses at room temperature, it gave a median 0.8 of the measured value, and 0.65 to 1.1 for eight in ten. About a quarter of those were measured as diffusivities, which we multiplied by our own heat capacities. For 19 oxide and nitride films the median was 0.8 too, but that range was 0.5 to 1.6, and it predicted the changes between one laboratory's films no better than assuming none. In–Zn and In–Ga–Zn oxides read 0.45 to 0.75, and no oxide of Hf or Zr could be checked. Other temperatures are nearly unchecked, and the cold values can be much lower still, as Si₃N₄'s was at 100 K.", "at_300_k_w_per_m_k": 0.824, "along_x_y_and_z_at_300_k_w_per_m_k": [0.851, 0.827, 0.795], "by_temperature_w_per_m_k": {"100 K": 0.426, "150 K": 0.579, "200 K": 0.689, "250 K": 0.768, "300 K": 0.824, "400 K": 0.896, "500 K": 0.936, "600 K": 0.961}}, "dielectric_response": {"method": "Perturbation theory in r²SCAN+rVV10 by our DFT code, on a shifted 2×2×2 mesh, with the ions' part from the harmonic modes at Γ. One soft mode can dominate that part in a cell.", "known_error": "These weren't themselves checked against measurements. In 356 oxide cells both constants were a median 2% above those of a method in VASP, whose static constant erred by about 25% against measured oxides. That one was 1.6 to 1.8 times too high for five of nine films with much La or Zr, and only 0.4 to 0.6 of the four highest measured constants, those of Nb₂O₅, SrTa₂O₆, LaLuO₃ and a bismuth borate.", "electronic_dielectric_constant": 4.36, "static_dielectric_constant": 22.1, "mean_born_charges_e": {"Hf": 5.34, "O": -2.5, "Ta": 6.01, "Y": 4.05}}, "run_times": ["r²SCAN+rVV10 relaxation, perturbation theory with a field and Allen–Feldman sums in our DFT code (100 atoms): 629 s on 16 vCPUs (AMD EPYC)."]}